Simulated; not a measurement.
{"formula": "Sr2Sn", "space_group": "Pnma", "property": "vacancy", "of": {"defect": "Sr vacancy", "site": ["Sr", "4c", 0.1544, 0.25, 0.5745], "charge": 0}, "method": {"name": "r²SCAN supercell, relaxed in a fixed cell", "program": "dft", "known_error": "In 25 pure metals the vacancy's energy was 0.3 eV from the measured one on average and up to 1.1 eV off, and five vacancies other than O's in compounds with a gap were 0.2 to 1.1 eV too low; no alloy or metallic compound was checked, and of magnetic compounds only two oxides, whose O vacancies were 0.3 and 0.9 eV too high."}, "notes": ["It is in a supercell of 72 atoms that repeats every 13.2 Å.", "In the compound the chemical potential of Sr is at most its element's, and wherever it is lower, the vacancy costs less by as much.", "This functional tends to spread holes that may really be localised, with a distortion and a deep level, and no starting structure was made to localise a single one.", "Only the neutral defect was calculated, though in a crystal with a gap a charged one may cost less.", "An element's sites are numbered in the order in which the structure lists them.", "The values leave out spin–orbit coupling."], "caution": "Some of these results are doubtful; see the notes after them.", "values": {"formation_energy_with_its_atom_put_in_its_element_eV": 2.26, "the_same_with_no_atom_moved_eV": 2.79, "element_as": "fcc Sr (space group Fm-3m, ferromagnetic in r²SCAN, unlike the real metal; the moments lower that metal by about 8 meV per Sr atom)", "change_of_net_moment_muB": null}, "structure": {"cell": {"a": 8.462, "b": 5.377, "c": 10.102}, "sites": [["Sr", "4c", 0.0205, 0.25, 0.1793], ["Sr", "4c", 0.1544, 0.25, 0.5745], ["Sn", "4c", 0.2518, 0.25, 0.8941]], "relaxed_in": "r²SCAN", "starting_structure": "a measured one from the Crystallography Open Database"}, "ground_state": {"method": "r²SCAN", "program": "dft", "energy_above_hull_meV_per_atom": 0, "magnetic_order": "none"}, "notes_on_the_results": {"notes": ["Of the sites that DFT relaxed, the cheapest is Sr2.", "Relaxing moves the nearest atoms: 4 Sn by 0.05 to 0.22 Å outwards; 4 Sr by 0.30 Å inwards on average.", "It has no moment. A state with 1.2 μB lies 0.04 eV lower in this cell. It was set aside, since it lies higher once each has its estimated correction for band filling. That estimate is rough for such a vacancy, so its moment is unsure. The crystal's gap in r²SCAN is 0.52 eV, and the vacancy leaves 2.0 holes in the valence band or near it. Electrons or holes crowd the band of so small a cell, and an estimate of that, 0.20 eV, has been taken off the energy. Even so, the vacancy's energy can lie 0.5 eV from a lone one's.", "A learned potential (PET-OMat) gave DFT its first guesses, and found no other low minimum by pushing the atoms around this vacancy. From the undistorted crystal, DFT reached the same energy. Also relaxed: Sr1, 0.06 eV higher (its largest move is Sr's 0.54 Å).", "The remaining notes are on the crystal's structure and ground state.", "Learned potentials relaxed some other structures of this formula and put them higher, and DFT didn't calculate them, so one may still be lower.", "At its size, the gap in r²SCAN is typically 20 to 40% too narrow, by our tests, and can be under half the real one."]}, "run_times": {"this_property": ["The learned potential PET-OMat, relaxations of a supercell with a vacancy (71 atoms, 2 defect positions): 50 s on 16 vCPUs (AMD EPYC).", "r²SCAN relaxation in a fixed cell, 7 runs (4 k-points): from 43 s (72 atoms, 4 steps) to 2.0 min (71 atoms, spin-polarised, 6 steps) on 16 vCPUs (AMD EPYC), summing to 7.9 min.", "r²SCAN single point, 12 runs (71 atoms): from 25 s (4 k-points) to 87 s (4 k-points, spin-polarised) on 16 vCPUs (AMD EPYC), summing to 13 min.", "r²SCAN single point, 2 runs (12 atoms): 5 s (24 k-points) and 22 s (96 k-points) on 4 vCPUs (Intel Xeon).", "Together these used 5.8 vCPU-hours.", "Its runs, timed or not, include those on the perfect crystal, but not any shared ones behind its element's energy."]}}